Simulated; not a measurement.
{"title": "Selective deposition: a molecule's loss from a full layer of triazole [1,2,4-triazole] on bare Cu(111), by H₂ [hydrogen]", "notation": "A star marks what is bound to the surface. Where an atom or a bond is called the face's, it may be the layer's.", "scope": "Only a few sorts of loss were searched, and “the by-product” is whatever leaves the layer. The co-reactant has to react within the layer. Any that splits elsewhere on the metal and diffuses in is left out. What leaves may be another tautomer than the inhibitor's.", "series": [{"series": "Selective deposition: a molecule's loss from a layer of triazole [1,2,4-triazole] on each surface, by H₂ [hydrogen]", "what_changes": "the surface"}, {"series": "Selective deposition: a molecule's loss from a layer of each inhibitor on bare Cu(111), by H₂ [hydrogen]", "what_changes": "the inhibitor"}, {"series": "Selective deposition: a molecule's loss from a layer of triazole [1,2,4-triazole] on bare Cu(111), by each co-reactant", "what_changes": "the co-reactant"}], "method": {"slab": "The slab was cut from the bulk crystal, with 4 atomic layers. The lowest 2 are held at the bulk's places. Its pattern was then repeated in a wider cell. It carries a layer of C₂H₂N₃ from triazole, held by N–Cu bonds (triazole → C₂H₂N₃* + ½ H₂), with 8 in the cell, or 5.4 per nm². Learned potentials proposed that packing, and it's full by our own criterion. For each sort of loss up to three molecules were tried, from the half that the potential finds better held (or the nearest pairs, for a disulfide), and the easiest is given. A weaker one may go sooner, and the last ones later. For this record DFT relaxed all but the 54 held atoms of the slab's 164 (Cu₁₀₈C₁₆H₁₆N₂₄), in a periodic cell of 13.08 by 13.08 Å at 120° (1.48 nm²) that is 25 Å high.", "dft": "Plane-wave PAW DFT, with a cutoff of 510 eV (around which the plane waves fade out), a 2×2 mesh of k-points shifted from Γ by 0.5 and 0.5 of a step, Gaussian smearing of 0.2 eV and a dipole correction. Each gas is one molecule in a box, at the same cutoff. Structures were converged on r²SCAN+rVV10's own forces, to 0.03 eV/Å unless a doubt says otherwise, by our optimiser, in which a learned potential only chooses the next point. Each energy is then a single point with a search for lower electronic states, magnetic ones included. The values in optB88-vdW, rev-vdW-DF2 and RPBE are such single points on r²SCAN+rVV10's structures, and not those methods' own minima or saddles. RPBE has no dispersion term, so can put a state that dispersion binds, as it does a large adsorbed molecule, far too high.", "search_for_poses": "The bound state is the lowest unreacted one that the searches for reactions met, so only places near the reacting sites were tried.", "search_for_reactions": "The sorts of reaction were chosen by rule, from the molecule's groups and the face's sites. Each was searched with the potential PET-MAD (PET-MAD-S 1.6, learned from r²SCAN without spin), with D3(BJ) added, from many docked starts at a few sites of each kind, by climbing from half-made bonds and by driving them. DFT followed the likeliest paths of the likeliest sorts, going by their tops and by how firmly their products are held. A product is its own path's, and a lower one may lie at another site. A saddle has a negative curvature in DFT, and was followed down on both sides. No barrier was searched for between the gas, the bound state and a path's own start. A lower path, or another reaction altogether, may exist.", "warnings": "The optimiser's points go through the program's interface for dynamics, which can warn of a trajectory's energy whenever the search jumps to an unrelated structure. A real change of electronic state at a given structure shows against its single point, and is then listed as a doubt.", "states": "All of these are r²SCAN+rVV10's, unless a key names another method. An atom's number is its place in the cell, and a bonded neighbour is any atom within about 1.3 times the sum of the covalent radii, which at a saddle can be a mere contact. Energies count from the surface before the step, with any arriving gas far away. An imaginary wavenumber is from DFT's curvature along a direction that the optimiser's model gave, so its size is a lower limit. Where a molecule has no bound empty level, its LUMO is a state of its box. The dipole is the whole cell's, and is positive where its positive end is on top. Positions are those of the molecule and the atoms that hold it, with the vacuum along +z."}, "known_errors": ["This method's transition states missed our check against measurements: r²SCAN+rVV10 put 18 of 19, mostly of small molecules on silicon and metals, lower against the gas than experiments do, and was off by 0.38 eV on average (76% of their mean size, or 3.7 decades in a rate at 250 °C), and rev-vdW-DF2 by 0.30 eV (59%). A second check judged r²SCAN+rVV10's mean errors by pass marks that we fixed beforehand. Its measurements are mostly of small molecules, and its desorptions mostly of weakly bound ones, near 200 K. The 55 free-energy barriers to desorption from metals were 22% off, mostly too high, which passes, but is no better than guessing one value for all (rev-vdW-DF2 was 30% off, mostly too low, and misses). Without Au and Ag r²SCAN+rVV10's error is 32%, which would miss. The 31 on bare oxides and graphite were 18% off, which passes (rev-vdW-DF2 was 29% off, and misses). The 20 prefactors of desorption were 1.5 decades off, mostly too high, which only just passes, but is no better than guessing one value for all. The 16 free-energy barriers to a first reaction on metals were 26% off, mostly too low, which misses (rev-vdW-DF2 was 26% off, mostly too low, and misses). The 14 free-energy barriers to a layer's decomposition on metals were 51% off, mostly too high, which misses, and is no better than guessing one value for all (rev-vdW-DF2 was 50% off, and misses). The worst was four times too high, in a perfect layer that left its fragments no free site, and 3 more layers gave no value. The 10 chances that a precursor reacts at a collision were 4.2 decades off, too high in 8, which misses, and is no better than guessing one value for all (rev-vdW-DF2 was 4.0 decades off, too high in 8, and misses). About half of those references are our estimates from the dose that saturates a face, whereas the calculation is for its best site. The 12 chances that H₂ or CH₄ reacts at a collision with a metal were 1.6 decades off, too high in 12, which passes (rev-vdW-DF2 was 1.0 decades off, too high in 10, and passes). The 43 full layers' densities were 27% off, which misses. On metals the outcome was right for 42 of 43 molecules that react on heating, and 18 of 27 that leave whole, which misses. Another 5 of its slowest cases hadn't ended. No rate was checked for a precursor of Mo, Ru or Hf, on a native oxide, or for any precursor on a layer.", "Outside the rates, energies are electronic ones, extrapolated to no smearing, with no zero-point, thermal or entropy terms and no spin–orbit coupling. They hold for this slab and coverage, and the slab's size wasn't varied for this case.", "The layer is one small, perfect patch, and its neighbours' rearranging adds noise to every energy. A molecule beside a gap, a step or an earlier loss may go much sooner. One that has made further bonds to the face or to its neighbours, which this layer leaves out, may go much later.", "These are calculated steps on ideal slabs, and no forecast of whether or where a film grows, even where the methods agree. A rule that we built on such steps called 22 of 50 published cases of selective deposition rightly (44%), where always saying “no selectivity” gets 25."], "doubts": ["Some of these results are doubtful; see the notes after them."], "reactions": [{"sort": "the group's replacement by the co-reactant", "equation": "C₂H₂N₃* + H₂ → triazole + H*", "reacting_bonds": {"where_the_path's_search_began": "at a Cu atom bonded to nine Cu and one N, for the third molecule that was tried", "bonds_to_form": ["H166–N154"], "bonds_to_break": ["H165–H166"], "pairs_that_the_search_drew_together": ["H165–Cu95"], "bonds_free_to_break_or_stay": ["N154–Cu95", "N155–Cu96"]}, "outcome": "One saddle was found on the path.", "doubts": ["Some of these results are doubtful; see the notes after them."], "values": [{"quantity": "energy of the highest saddle, from the reactants apart", "eV": {"r²SCAN+rVV10": 0.9, "optB88-vdW": 0.96, "rev-vdW-DF2": 0.95, "RPBE": 1.25}, "agreement": "The slab's 3 methods with dispersion agree on the sign, and span 0.06 eV, or 7% of r²SCAN+rVV10's value. RPBE, without dispersion, has the same sign as r²SCAN+rVV10."}, {"quantity": "largest rise to a saddle on the path itself", "definition": "The energy of the saddle less that of the adsorbed complex. The path itself starts 0.45 eV above the latter, and no barrier between those two was calculated.", "eV": {"r²SCAN+rVV10": 0.79, "optB88-vdW": 0.66, "rev-vdW-DF2": 0.68, "RPBE": 0.48}, "agreement": "The slab's 3 methods with dispersion span 0.13 eV, or 16% of r²SCAN+rVV10's value."}, {"quantity": "reaction energy with all the products on the surface, from the reactants apart", "eV": {"r²SCAN+rVV10": -0.14, "optB88-vdW": -0.01, "rev-vdW-DF2": -0.06, "RPBE": 0.08}, "agreement": "The slab's 3 methods with dispersion agree on the sign, and span 0.13 eV, or 93% of r²SCAN+rVV10's value. RPBE, without dispersion, has the opposite sign to r²SCAN+rVV10."}, {"quantity": "reaction energy with the by-product in the gas, from the reactants apart", "eV": {"r²SCAN+rVV10": 0.52, "optB88-vdW": 0.58, "rev-vdW-DF2": 0.38, "RPBE": -0.8}, "agreement": "The slab's 3 methods with dispersion agree on the sign, and span 0.20 eV, or 38% of r²SCAN+rVV10's value. RPBE, without dispersion, has the opposite sign to r²SCAN+rVV10."}, {"quantity": "desorption energy of the by-product, which includes the surface's relaxation afterwards, with no barrier searched for", "eV": {"r²SCAN+rVV10": 0.65, "optB88-vdW": 0.59, "rev-vdW-DF2": 0.44, "RPBE": -0.88}, "agreement": "The slab's 3 methods with dispersion agree on the sign, and span 0.21 eV, or 32% of r²SCAN+rVV10's value. RPBE, without dispersion, has the opposite sign to r²SCAN+rVV10."}], "states": [{"state": "the path's start", "is": "a minimum", "energy_eV": 0.56, "lengths_Å": {"H166–N154": 2.6, "H165–H166": 0.79, "H165–Cu95": 1.79, "N154–Cu95": 3.09, "N155–Cu96": 2.12}, "other_bonds_since_the_reactants": "Cu91–N154, Cu92–N155 and Cu95–H166 formed"}, {"state": "the saddle", "is": "a saddle", "energy_eV": 0.9, "lengths_Å": {"H166–N154": 1.78, "H165–H166": 0.82, "H165–Cu95": 1.77, "N154–Cu95": 3.12, "N155–Cu96": 1.95}, "angles_deg": {"H165–H166–N154": 176, "Cu95–N154–H166": 34}, "imaginary_wavenumber_per_cm": 52, "bonded_neighbours_Å": {"Cu95": "H165 1.77, 9 Cu at 2.45 to 2.54", "Cu96": "N155 1.95, 9 Cu at 2.46 to 2.55", "N154": "C153 1.33, N155 1.37", "N155": "C151 1.34, N154 1.37, Cu96 1.95", "H165": "H166 0.82, Cu95 1.77", "H166": "H165 0.82"}, "bader_charges_e": {"Cu95": 0.11, "Cu96": 0.2, "N154": -0.8, "N155": -0.86, "H165": -0.15, "H166": 0.15}, "work_function_eV": 5.9, "dipole_e_Å": -0.79}, {"state": "the path's end", "is": "a minimum", "energy_eV": -0.14, "lengths_Å": {"H166–N154": 1.02, "H165–H166": 1.92, "H165–Cu95": 1.71, "N154–Cu95": 3.16, "N155–Cu96": 2.04}, "bonded_neighbours_Å": {"Cu95": "H165 1.71, 9 Cu at 2.42 to 2.51", "Cu96": "N155 2.04, 9 Cu at 2.46 to 2.62", "N154": "H166 1.02, C153 1.34, N155 1.36", "N155": "C151 1.33, N154 1.36, Cu96 2.04", "H165": "Cu95 1.71, Cu90 1.73, Cu108 1.79", "H166": "N154 1.02"}, "bader_charges_e": {"Cu95": 0.06, "Cu96": 0.19, "N154": -0.87, "N155": -0.79, "H165": -0.35, "H166": 0.47}, "work_function_eV": 5.59, "dipole_e_Å": -0.53, "other_bonds_since_the_reactants": "Cu90–H165 and Cu108–H165 formed"}, {"state": "the surface after the step", "is": "a minimum", "lengths_Å": {"H165–Cu95": 1.71}, "bonded_neighbours_Å": {"Cu95": "H165 1.71, 9 Cu at 2.43 to 2.57", "Cu96": "9 Cu at 2.43 to 2.50", "H165": "Cu95 1.71, Cu90 1.73, Cu108 1.75"}, "bader_charges_e": {"Cu95": 0.09, "Cu96": -0.03, "H165": -0.31}, "work_function_eV": 5.78, "dipole_e_Å": -0.69, "other_bonds_since_the_reactants": "Cu90–H165 and Cu108–H165 formed, and Cu108–N147 parted"}, {"state": "the leaving gas", "is": "a molecule of C₂H₃N₃", "lengths_Å": {"H166–N154": 1.01}, "bonded_neighbours_Å": {"N154": "H166 1.01, C153 1.34, N155 1.35", "N155": "C151 1.32, N154 1.35", "H166": "N154 1.01"}, "bader_charges_e": {"N154": -0.85, "N155": -0.7, "H166": 0.45}, "homo_lumo_gap_eV": {"r²SCAN+rVV10": 6.06}}], "positions_Å": {"the saddle": "Cu95 -3.69 8.79 12.13; Cu96 -1.51 10.09 12.21; C151 -0.95 10.69 15.04; N152 -1.47 10.74 16.26; C153 -2.78 10.57 16.01; N154 -3.07 10.43 14.71; N155 -1.86 10.49 14.08; H156 0.10 10.79 14.80; H157 -3.54 10.55 16.78; H165 -4.33 8.38 13.73; H166 -3.96 9.05 14.02", "the surface after the step": "Cu90 -5.76 10.00 12.08; Cu95 -3.64 8.82 12.17; Cu96 -1.53 10.06 12.09; Cu108 -5.81 7.54 12.16; H165 -5.06 8.80 13.11"}, "notes_on_the_results": {"doubts": ["Its top has no imaginary vibration among the atoms that were moved, so it's very flat, or needs more of the face to move.", "The path's start lies 0.56 eV above the reactants apart. No path up to it was converged, so a higher saddle may lie there.", "Another proposed path, which might be lower, came to nothing in DFT. The path has a hump, at which no saddle was found."]}}], "rates": {"about": "Rates are by transition-state theory, from each named method's energies on r²SCAN+rVV10's structures, with a value for each temperature. The spread is the range of the methods' logarithms. rev-vdW-DF2 and optB88-vdW are close kin, so their agreement shows little. Gases are ideal, with their translation, rigid rotation, symmetry number and spin. Calculated vibrations are r²SCAN+rVV10's harmonic ones, of the whole molecule and of the surface's light atoms that it engages. A small imaginary one counts as real, and any under 50 cm⁻¹ is raised to that. Every site is taken to cover 0.2 nm², to match the calculated one, to ignore its neighbours and to trap each molecule that strikes it while it's empty. Desorption follows from that by detailed balance. “At once” marks a constant over kT/h, about 10¹³ s⁻¹, where this theory fails and no spread is given. A reaction's rate is how fast an unreacted site is converted for good, if that were its only reaction. A layer's group that leaves as a molecule counts as lost only once it's in the gas. The rate includes the wait for a molecule, so it can't exceed the collisions, and methods that all reach that limit may still differ on the barrier. Tunnelling, other conformers and a weakly bound molecule's free gliding are left out, so the spread isn't the whole error. These are single steps on an ideal face, and not rates of growth. Where a top has no imaginary vibration, its softest one is taken as the reaction's.", "celsius": [150, 250, 350, 450], "gas_pressure_Pa": 10, "log10_collisions_with_a_site_per_second": [5.3, 5.2, 5.2, 5.1], "reactions": [{"equation": "C₂H₂N₃* + H₂ → triazole + H*", "vibrations": "calculated", "log10_reverse_rate_constant_per_second": {"r²SCAN+rVV10": [1.4, 3.6, 5.1, 6.2], "rev-vdW-DF2": [1.7, 3.9, 5.3, 6.4], "optB88-vdW": [2.3, 4.3, 5.7, 6.7], "spread": [0.9, 0.7, 0.6, 0.5]}, "desorption_of_its_by_product": {"log10_prefactor_per_second_at_250_C": 17.2, "arrhenius_activation_energy_eV_at_250_C": {"r²SCAN+rVV10": 0.55, "optB88-vdW": 0.49}, "log10_rate_constant_per_second": {"r²SCAN+rVV10": [10.6, 11.9, 12.7, "at once"], "rev-vdW-DF2": ["at once", "at once", "at once", "at once"], "optB88-vdW": [11.4, 12.5, "at once", "at once"]}}, "log10_chance_that_a_colliding_molecule_reacts_before_it_leaves": {"r²SCAN+rVV10": [-14.0, -11.8, -10.3, -9.2], "rev-vdW-DF2": [-14.6, -12.3, -10.7, -9.5], "optB88-vdW": [-14.7, -12.3, -10.7, -9.5], "spread": [0.7, 0.5, 0.4, 0.3]}, "log10_rate_per_site_per_second": {"r²SCAN+rVV10": [-8.8, -6.6, -5.1, -4.0], "rev-vdW-DF2": [-9.4, -7.1, -5.5, -4.4], "optB88-vdW": [-9.4, -7.1, -5.6, -4.4], "spread": [0.6, 0.5, 0.5, 0.4]}}]}, "notes_on_the_results": {"doubts": ["The layer is crowded, in that its weakest molecule gains 0.3 eV less than a lone one in r²SCAN+rVV10. Any one molecule's loss can relieve that, so a fast loss may only thin the layer.", "No bound state of the whole molecule was found."]}, "run_times": ["r²SCAN+rVV10 relaxation, with the learned potential PET-MAD choosing the steps, 6 runs (158 to 166 atoms): 161 to 892 s each on 16 vCPUs (AMD EPYC, Intel Xeon).", "r²SCAN+rVV10 single point, with a search for lower electronic states, 9 runs (158 to 166 atoms): 1,141 to 3,127 s each on 16 vCPUs (AMD EPYC, Intel Xeon).", "r²SCAN+rVV10 relaxation of a molecule in the DFT code, with the learned potential PET-MAD choosing the steps, 2 runs (2 to 8 atoms): 15 to 62 s each on 8 vCPUs (AMD EPYC, Intel Xeon).", "r²SCAN+rVV10 single point of a molecule in the DFT code, with a search for lower electronic states, 2 runs (2 to 8 atoms): 15 to 61 s each on 8 vCPUs (AMD EPYC, Intel Xeon).", "search for the step's paths with the learned potential PET-MAD and D3(BJ) (166 atoms): 4,501 s on 32 vCPUs (AMD EPYC).", "r²SCAN+rVV10 search for saddles and their ends in the DFT code, with the learned potential PET-MAD choosing the steps (166 atoms): 41,594 s on 16 vCPUs (Intel Xeon).", "anneals by molecular dynamics, and relaxations with a learned potential, and not DFT (158 atoms): 75 s on one shared H100.", "rev-vdW-DF2 single point of a molecule in the DFT code, with a search for lower electronic states, 2 runs (2 to 8 atoms): 9 to 70 s each on 8 vCPUs (AMD EPYC, Intel Xeon).", "optB88-vdW single point of a molecule in the DFT code, with a search for lower electronic states, 2 runs (2 to 8 atoms): 10 to 69 s each on 8 vCPUs (AMD EPYC, Intel Xeon).", "RPBE single point of a molecule in the DFT code, with a search for lower electronic states, 2 runs (2 to 8 atoms): 5 to 43 s each on 8 vCPUs (AMD EPYC, Intel Xeon).", "rev-vdW-DF2 single point, with a search for lower electronic states (164 atoms): 1,648 s on 16 vCPUs (Intel Xeon).", "optB88-vdW single point, with a search for lower electronic states (164 atoms): 412 s on 16 vCPUs (AMD EPYC).", "RPBE single point, with a search for lower electronic states (164 atoms): 1,471 s on 16 vCPUs (Intel Xeon).", "rev-vdW-DF2 single points on 4 structures in the DFT code, with a search for lower electronic states (166 atoms): 2,558 s on 16 vCPUs (AMD EPYC).", "optB88-vdW single points on 4 structures in the DFT code, with a search for lower electronic states (166 atoms): 2,555 s on 16 vCPUs (AMD EPYC).", "RPBE single points on 4 structures in the DFT code, with a search for lower electronic states (166 atoms): 3,209 s on 16 vCPUs (Intel Xeon).", "r²SCAN+rVV10 force constants by finite differences in the DFT code, 5 runs (158 to 166 atoms): 387 to 7,205 s each on 16 vCPUs (Intel Xeon).", "r²SCAN+rVV10 force constants by finite differences in the DFT code, 2 runs (2 to 8 atoms): 29 to 344 s each on 8 vCPUs (AMD EPYC, Intel Xeon)."]}